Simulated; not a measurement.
{"formula": "CrCl2", "space_group": "Pnnm", "property": "a calculation that gave no result", "of": {"calculation": "magnetocrystalline anisotropy", "settings": {"functional": "r2SCAN", "self-consistent": false}}, "method": {"name": "magnetocrystalline anisotropy, for the crystal as relaxed in r²SCAN+U (U = 1 eV on Cr)", "program": "dft"}, "notes": ["The remaining notes are on the crystal's structure and ground state.", "In our tests on five chlorides and bromides, the gap in r²SCAN with a U was up to 1.5 eV too narrow.", "r²SCAN+U can choose the wrong magnetic order, or give one to a crystal that really has none."], "caution": "The crystal's structure or ground state is in some doubt; see the notes after the results.", "structure": {"cell": {"a": 6.046, "b": 6.71, "c": 3.472}, "sites": [["Cr", "2a", 0, 0, 0], ["Cl", "4g", 0.2765, 0.3607, 0]], "relaxed_in": "r²SCAN+U (U = 1 eV on Cr)", "starting_structure": "a measured one from the Crystallography Open Database"}, "ground_state": {"method": "r²SCAN+U", "program": "dft", "energy_above_hull_meV_per_atom": 0, "magnetic_order": "antiferromagnetic"}, "notes_on_the_results": {"notes": ["The anisotropy is not settled, since the spins' response to spin–orbit coupling comes out unstable. An unstable response may be the method's fault, or the calculated collinear order may be no minimum.", "The remaining notes are on the crystal's structure and ground state.", "The lowest calculated mixture of competing phases rests on the fitted energy of Cr, with which that metal's compounds are usually off by 0.1 eV for each of its atoms, and seldom by over 0.3. Alloys and other metal-rich compounds of Cr are left out in r²SCAN+U, and one of them might lower the mixture.", "In its magnetic order, a distortion strains the crystal by up to 0.6%, which is averaged out in the structure that is given."]}, "run_times": {"this_calculation": ["r²SCAN single point with force-theorem magnetic anisotropy, stopped by an error, 3 runs (12 atoms, 36 k-points, spin-polarised): 21 to 32 s each on 16 vCPUs (AMD EPYC), summing to 75 s."]}}